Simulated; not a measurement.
{"formula": "MgCd2S3", "space_group": "Cmc2_1", "property": "Pockels effect", "method": {"name": "r²SCAN perturbation theory for χ⁽²⁾, the Raman tensors, the Born charges and the vibrations at Γ, in a clamped cell at 0 K and at low optical frequency", "program": "The DFT code, with our own scripts for combining those by Veithen, Gonze and Ghosez's formula", "known_error": "In our tests on ten bulk crystals with gaps over 1.5 eV in r²SCAN, a main entry was typically 16% from the measured one and 0.6 to 1.3 times it, but three or four times off against films of AlN and GaN, and other entries were rougher."}, "notes": ["r is in Voigt's notation, with x, y and z along a, b and c. Symmetry gives the entries that aren't listed, and all change sign in the inverted crystal.", "Each largest value is over all polarisations of the light and directions of the field. The field's sense, which isn't given, is the one that makes r positive, and its parts' signs follow that.", "A field E changes the refractive index n by −n³rE/2.", "The remaining notes are on the crystal's structure and ground state.", "The gap in r²SCAN is typically 20 to 30% too narrow, by our tests."], "values": {"largest_r_pm_per_V": 2.16, "largest_n3r_pm_per_V": 22.6, "largest_n3r_over_the_permittivity_along_the_field_pm_per_V": 2.72, "of_the_largest_r": {"light_polarised": "along c", "field": "along c", "electrons_part_pm_per_V": 1.44, "ions_part_pm_per_V": 0.72, "clamped_permittivity_along_the_field": 8.31, "vibrations_that_give_most": [{"frequency_cm-1": 119, "part_pm_per_V": 0.45, "kinetic_energy": "40% on S, 38% on Mg and 22% on Cd"}, {"frequency_cm-1": 87, "part_pm_per_V": 0.16, "kinetic_energy": "82% on Cd and 12% on S"}]}, "r_pm_per_V": {"r33": -2.16, "r23": 1.19, "r42": 1.14, "r51": 1.04, "r13": 1.01}, "electrons_parts_pm_per_V": {"r33": -1.44, "r23": 0.78, "r42": 0.77, "r51": 0.7, "r13": 0.71}, "ions_parts_pm_per_V": {"r33": -0.72, "r23": 0.4, "r42": 0.37, "r51": 0.34, "r13": 0.31}, "refractive_indices_for_light_polarised": {"along a": 2.172, "along b": 2.174, "along c": 2.189}}, "structure": {"cell": {"a": 12.341, "b": 7.125, "c": 6.669}, "sites": [["Mg", "4a", 0, 0.1645, 0], ["Cd", "8b", 0.1652, 0.3313, 0.4989], ["S", "4a", 0, 0.1559, 0.3675], ["S", "8b", 0.1617, 0.3289, 0.8817]], "relaxed_in": "r²SCAN", "starting_structure": "a calculated one from the Alexandria database"}, "ground_state": {"method": "r²SCAN", "program": "dft", "energy_above_hull_meV_per_atom": 8, "magnetic_order": "none"}, "notes_on_the_results": {"notes": ["The electrons' response keeps r²SCAN's own gap, which is about 2.4 eV on its k-mesh, though a mesh can miss the band edges. The cell is clamped, as above its acoustic resonances, so the part that a piezoelectric strain adds is left out.", "The product n³r is largest for about the same light and field as r.", "The ratio of n³r to the clamped permittivity along the field is largest for about the same light and field as r."]}, "run_times": {"this_property": ["r²SCAN DFPT Raman tensors and χ⁽²⁾ with their ground state (12 atoms, 4×4×4 k-mesh, 5×5×5 k-mesh for the density and further k-points of its own for the field's response): 3.2 min on 16 vCPUs (AMD EPYC).", "r²SCAN DFPT Γ-point phonons, permittivity and Born charges with their ground state (12 atoms, 72 k-points, further k-points of its own for the field's response): 56 s on 16 vCPUs (AMD EPYC).", "Together these used 66 vCPU-minutes."]}}